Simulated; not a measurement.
{"formula": "Sc12ZnIn3", "space_group": "P4/mmm", "property": "relaxed structure and formation energy", "method": {"name": "r²SCAN", "program": "dft", "known_error": "On alloys and other crystals with few anions or none in our tests, it missed measured formation enthalpies by 0.05 eV per atom and volumes by 1.5% on average. Its competing phases and elements may have used any of our builds. Put on one zero, their energies agreed within 0.13 meV per atom in nine of ten, but about one magnetic run in fifty ended in another state."}, "notes": ["A learned potential took the relaxation's first steps, and DFT finished it. No distortion of lower symmetry was looked for, except any that an order of spins or orbitals brings, so the crystal may be unstable against one.", "The hull is built from a list of measured and predicted phases of these elements, in the same method. Most of those were relaxed by a learned potential and then loosely by DFT, which in a few left the potential's cell as it was.", "In our tests the cohesive energies of 22 transition metals missed by 0.4 eV per atom on average, and a compound carries its elements' errors in proportion.", "The states at the Fermi level are averaged over about 0.1 eV.", "A label such as Sc1 counts that element's sites, in the structure's order.", "The formation energy is relative to hcp Sc (ferromagnetic in r²SCAN, unlike the real metal; the moments lower that metal by about 40 meV per Sc atom), hcp Zn and tetragonal In.", "Our list of phases has no other structure of this formula, so none was compared.", "r²SCAN can give a metal moments that are too large, or that the real one lacks, and can choose the wrong order."], "structure": {"cell": {"a": 4.5, "c": 17.917}, "sites": [["Sc", "1a", 0, 0, 0], ["Sc", "1b", 0, 0, 0.5], ["Sc", "2g", 0, 0, 0.2463], ["Sc", "4i", 0, 0.5, 0.1192], ["Sc", "4i", 0, 0.5, 0.3732], ["Zn", "1c", 0.5, 0.5, 0], ["In", "1d", 0.5, 0.5, 0.5], ["In", "2h", 0.5, 0.5, 0.2461]], "relaxed_in": "r²SCAN", "before_relaxation": {"source": "a calculated one from the Alexandria database", "space_group": "P4/mmm", "cell": {"a": 4.498, "c": 17.927}, "sites": [["Sc", "1a", 0, 0, 0], ["Sc", "1b", 0, 0, 0.5], ["Sc", "2g", 0, 0, 0.2463], ["Sc", "4i", 0, 0.5, 0.1189], ["Sc", "4i", 0, 0.5, 0.3733], ["Zn", "1c", 0.5, 0.5, 0], ["In", "1d", 0.5, 0.5, 0.5], ["In", "2h", 0.5, 0.5, 0.246]]}}, "values": {"formation_energy_eV_per_atom": -0.298, "energy_above_hull_meV_per_atom": 44, "cohesive_energy_eV_per_atom": 3.86, "band_gap_eV": 0.0, "states_at_fermi_level_per_eV_per_atom": 0.72, "unenhanced_sommerfeld_coefficient_mJ_per_K2_per_mol_of_atoms": 1.71, "density_g_per_cm3": 4.34, "volume_Å3_per_atom": 22.68, "magnetic_order": "ferromagnetic", "kind_of_order_is_decided_in_this_method": true, "net_moment_μB_per_formula_unit": 6.72, "dimensions_of_bonding": 3, "is_polar": false, "nearest_neighbours_Å": {"Sc–Sc": 3.1, "Sc–Zn": 3.1, "Sc–In": 3.18}, "neighbours": {"Sc1": "8 Sc at 3.10 Å and 4 Zn at 3.18 Å [cuboctahedron]", "Sc2, Sc3 and Sc5": "4 In at 3.18 to 3.20 Å and 8 Sc at 3.18 to 3.20 Å [cuboctahedron]", "Sc4": "8 Sc (2 at 3.10, 4 at 3.18 and 2 at 3.20 Å), 2 Zn at 3.10 Å and 2 In at 3.20 Å [cuboctahedron]", "Zn": "12 Sc (8 at 3.10 and 4 at 3.18 Å) [cuboctahedron]", "In1 and In2": "12 Sc at 3.18 to 3.20 Å [cuboctahedron]"}, "lowest_mixture_of_other_formulas": [{"formula": "Sc3In", "space_group": "P6_3/mmc", "share_of_atoms": 0.75, "formation_energy_eV_per_atom": -0.382, "structure_is_from": "the Materials Project"}, {"formula": "Sc2Zn", "space_group": "Pnma", "share_of_atoms": 0.188, "formation_energy_eV_per_atom": -0.295, "structure_is_from": "OQMD"}, {"formula": "Sc", "share_of_atoms": 0.062}], "energy_above_that_mixture_meV_per_atom": 44}, "run_times": {"relaxation_and_ground_state": ["The learned potential PET-MAD, first guess at the structure, which DFT may not use (16 atoms): 14 s on 4 vCPUs (AMD EPYC).", "r²SCAN single point, 2 runs (16 atoms): 18 s (144 k-points, light settings) and 24 s (32 k-points, spin-polarised) on 4 vCPUs (AMD EPYC).", "r²SCAN single point, 32 runs (spin-polarised): from 10 s (16 atoms, 144 k-points, light settings) to 1.7 min (32 atoms, 72 k-points, light settings) on 16 vCPUs (AMD EPYC), summing to 21 min.", "r²SCAN relaxation (16 atoms, 128 k-points, spin-polarised, 5 steps): 34 s on 16 vCPUs (AMD EPYC).", "r²SCAN single point, 2 runs (16 atoms, 144 k-points, spin-polarised, light settings): 37 to 49 s each on 16 vCPUs (AMD EPYC).", "r²SCAN single point with band energies (16 atoms, 576 k-points, bands at 77 k-points, spin-polarised): 58 s on 16 vCPUs (AMD EPYC).", "Together these used 6.5 vCPU-hours."]}}